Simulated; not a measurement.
{"formula": "Na2MnSe3", "space_group": "C2/m", "property": "band gap", "method": {"name": "HSE06, without phonons or spin–orbit coupling", "program": "dft", "known_error": "In our tests on 44 magnetic insulators of 3d metals, HSE06 missed the measured gap, mostly an edge of absorption, by 0.7 eV on average, and was usually too wide."}, "notes": ["Coordinates of k are in the reciprocal axes of the conventional cell.", "The remaining notes are on the crystal's structure and ground state.", "r²SCAN can choose the wrong magnetic order, or give one to a crystal that really has none."], "structure": {"cell": {"a": 6.692, "b": 11.614, "c": 7.17, "beta": 108.77}, "sites": [["Na", "2a", 0, 0, 0], ["Na", "2d", 0, 0.5, 0.5], ["Na", "4g", 0, 0.3466, 0], ["Mn", "4h", 0, 0.1677, 0.5], ["Se", "4i", 0.1944, 0, 0.7067], ["Se", "8j", 0.24, 0.1896, 0.2938]], "relaxed_in": "r²SCAN", "starting_structure": "a calculated one from the Alexandria database"}, "values": {"band_gap_eV": 0.71, "gap_type": "indirect", "valence_top_at": "Γ", "conduction_bottom_at": "zone-boundary point k = (0, 1, 0.5)", "least_direct_gap_eV": 1.04, "least_direct_gap_at": "zone-boundary point k = (0, 1, 0.5)"}, "ground_state": {"method": "r²SCAN", "program": "dft", "energy_above_hull_meV_per_atom": 13, "band_gap_eV": 0.6, "magnetic_order": "antiferromagnetic"}, "run_times": {"this_property": ["HSE06 single point with band energies, 2 runs (12 atoms, 3×3×3 k-mesh, bands at 8 k-points, spin-polarised): 1.8 to 2.3 min each on 16 vCPUs (Intel Xeon).", "PBEsol+U single point, 6 runs (12 atoms, 12 k-points, spin-polarised): 15 to 24 s each on 4 vCPUs (Intel Xeon), summing to 1.9 min.", "PBEsol+U search for the lowest filling of the orbitals (12 atoms, 12 k-points, spin-polarised, light settings): 15 s on 4 vCPUs (Intel Xeon).", "Together these used 74 vCPU-minutes."]}}